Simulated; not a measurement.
{"material": "amorphous Ge₂₃Se₃₉Te₃₈", "nominal_atomic_percent": {"Ge": 23.0, "Se": 39.0, "Te": 38.0}, "how_its_cells_were_made": "A learned potential (a NEP) cooled 6 melts of about 100 atoms (starting temperature 1200 K) at 0.7 K/ps, under 0.3 GPa, and another, PET-MAD, annealed them. VASP, in r²SCAN+rVV10 without spin, then relaxed each glass's atoms and volume at 0 K. The melts were cooled under a load, which was chosen to bring six trial glasses near their measured densities. So fast a quench leaves more disorder than a real glass has, and the composition may really crystallise or unmix.", "cell": "Number 6 of 6. One cell's values scatter about the glass's.", "atoms_in_the_cell": {"Ge": 23, "Se": 39, "Te": 38}, "structure": {"method": "A learned potential's quench, last relaxed in r²SCAN+rVV10 by our DFT code.", "cubic_cell_side_angstrom": 14.786, "positions_angstrom": {"Ge": [[9.96, 6.6, 10.66], [1.13, 7.56, 6.52], [11.14, 11.51, 3.22], [3.7, 12.36, 10.24], [3.83, 11.45, 13.82], [2.98, 1.81, 3.95], [6.74, 2.78, 10.52], [13.25, 9.58, 8.17], [4.86, 8.98, 11.43], [8.09, 6.73, 3.64], [4.11, 10.73, 2.48], [8.56, 6.29, 7.22], [6.49, 1.91, 4.55], [12.33, 12.76, 6.31], [1.12, 3.01, 13.15], [5.35, 1.36, 1.23], [14.65, 3.19, 3.77], [7.53, 4.07, 7.74], [5.46, 8.23, 4.2], [10.46, 14.11, 1.55], [7.6, 1.44, 13.29], [13.46, 9.47, 4.7], [7.89, 7.88, 13.26]], "Se": [[1.32, 1.37, 0.07], [10.31, 11.85, 5.4], [8.86, 3.39, 9.63], [4.79, 12.95, 12.27], [9.8, 6.19, 5.18], [6.13, 3.18, 2.53], [7.82, 6.13, 11.56], [4.17, 2.25, 14.12], [12.69, 8.51, 10.25], [5.38, 3.46, 8.69], [10.13, 8.45, 13.68], [4.29, 10.18, 9.46], [14.21, 11.7, 5.24], [11.53, 5.61, 12.11], [9.51, 0.98, 2.99], [12.09, 9.38, 2.76], [5.49, 11.47, 0.71], [12.18, 8.44, 6.4], [3.19, 9.28, 13.1], [6.79, 0.49, 11.16], [4.5, 1.95, 5.82], [5.19, 11.61, 4.37], [6.01, 5.95, 4.58], [10.61, 6.11, 8.44], [14.74, 5.58, 7.17], [3.84, 0.08, 2.51], [7.33, 8.18, 7.92], [1.76, 11.26, 2.16], [0.81, 9.37, 8.09], [6.62, 7.12, 0.26], [7.0, 14.72, 0.22], [7.01, 9.78, 12.11], [3.38, 7.02, 6.74], [7.63, 9.06, 3.66], [9.27, 12.0, 1.83], [1.74, 5.16, 13.83], [8.28, 2.77, 5.87], [3.96, 8.36, 2.36], [0.67, 8.29, 4.27]], "Te": [[12.27, 11.89, 8.78], [4.78, 6.51, 10.59], [1.12, 12.67, 10.25], [0.43, 8.12, 0.84], [13.87, 0.13, 14.1], [6.15, 3.69, 13.13], [12.71, 2.33, 7.92], [13.42, 2.68, 12.48], [11.7, 11.44, 14.36], [9.87, 0.02, 10.25], [0.98, 14.34, 8.01], [4.21, 9.51, 6.02], [2.68, 2.19, 11.2], [9.31, 9.83, 8.06], [13.22, 4.93, 5.18], [12.1, 0.54, 5.68], [12.58, 0.33, 9.8], [2.9, 13.0, 6.57], [9.99, 2.31, 13.34], [10.81, 14.26, 13.69], [2.18, 4.04, 2.89], [7.24, 11.93, 8.34], [1.97, 6.4, 10.32], [14.07, 8.4, 13.09], [11.62, 5.15, 2.29], [12.8, 13.41, 2.57], [14.01, 11.13, 12.94], [8.86, 14.07, 7.76], [0.69, 0.91, 4.83], [12.77, 2.64, 1.96], [1.86, 12.76, 0.13], [10.25, 9.31, 10.91], [13.47, 4.81, 10.55], [14.44, 5.5, 0.65], [8.79, 5.83, 1.28], [4.79, 13.92, 8.38], [1.66, 3.89, 9.27], [7.49, 14.38, 3.87]]}}, "density": {"method": "The volume that VASP's r²SCAN+rVV10 gave after the learned potential's quench.", "known_error": "It was about 4% under the measured density in 32 chalcogenide glasses and films.", "g_per_cm3": 4.93}, "thermal_conductivity": {"method": "Calculated by the harmonic theory of Allen and Feldman, in r²SCAN+rVV10 without spin, by our plane-wave PAW DFT code. That relaxed the cell's atoms again at its volume, to 0.003 eV/Å, and found its force constants by perturbation theory, at 300 eV and Γ. They were interpolated to 4×4×4 wavevectors. The long-ranged forces of the Born charges are left out in this cell, where the filled and empty levels at that k-point, which may be a defect's, lie within 0.5 eV, and the levels there are smeared by 0.05 eV. A mode's diffusivity sums its couplings to the others by the heat flux, and we gave that sum's delta function a Gaussian's standard deviation of 0.33 meV, which is four spacings of the lower half of the modes. The modes have Bose–Einstein statistics, and the structure is frozen at every temperature. Anharmonicity, the long free paths of sound waves, any electrons' heat and a film's interfaces are left out.", "known_error": "It usually reads low, and it failed its check on changes. For about 35 chalcogenide glasses and films at room temperature, it gave a median of about 0.75 of the measured value, and 0.6 to 1.15 for eight in ten. Most bulk selenides read about 0.7, as did Ge₂Sb₂Te₅, the best-measured film, while one laboratory's films and two Te-rich glasses mostly read high. It followed the changes among bulk Ge–Ga–Se glasses, but among like tellurides it did worse than assuming none. Other temperatures are unchecked, and many such glasses soften or crystallise below 600 K.", "cautions": ["Some of these results are doubtful; see the notes after them."], "at_300_k_w_per_m_k": 0.143, "along_x_y_and_z_at_300_k_w_per_m_k": [0.15, 0.125, 0.156], "by_temperature_w_per_m_k": {"100 K": 0.134, "150 K": 0.14, "200 K": 0.142, "250 K": 0.143, "300 K": 0.143, "400 K": 0.144, "500 K": 0.144, "600 K": 0.144}, "notes_on_the_results": {"cautions": ["In this cell, some interpolated modes away from Γ are imaginary, and are left out."]}}, "run_times": ["r²SCAN+rVV10 relaxation, perturbation theory and Allen–Feldman sums in our DFT code (100 atoms): 1,049 s on 16 vCPUs (AMD EPYC)."]}